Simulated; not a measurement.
{"material": "amorphous Hf₇₀Sr₁₉Zr₁₁ oxide", "nominal_atomic_percent": {"Hf": 24.91, "O": 64.41, "Sr": 6.76, "Zr": 3.91}, "how_its_cells_were_made": "The learned potential PET-MAD-S 1.6 cooled 6 melts of about 101 atoms (starting temperature 4000 to 4500 K) at 88 to 99 K/ps, with its pressure corrected to DFT's, to 45% of their starting temperature, and then to 300 K in a few ps. VASP, in r²SCAN+rVV10 without spin, then relaxed each glass's atoms and volume at 0 K. Springs kept the hot anions from pairing. So fast a quench leaves more disorder than a real glass has, and the composition may really crystallise or unmix.", "cell": "Number 4 of 6. One cell's values scatter about the glass's.", "atoms_in_the_cell": {"Hf": 25, "O": 65, "Sr": 7, "Zr": 4}, "structure": {"method": "A learned potential's quench, last relaxed in r²SCAN+rVV10 by our DFT code.", "cubic_cell_side_angstrom": 11.081, "positions_angstrom": {"Hf": [[2.83, 9.92, 0.69], [10.86, 10.86, 10.18], [2.01, 8.33, 6.5], [4.35, 0.75, 4.02], [5.54, 5.98, 6.18], [7.03, 10.42, 5.3], [5.41, 0.75, 0.89], [8.16, 9.56, 10.83], [4.35, 8.13, 4.07], [0.41, 4.28, 0.15], [2.48, 1.98, 10.31], [7.72, 8.47, 7.97], [9.19, 4.32, 3.19], [2.62, 5.35, 4.99], [8.75, 0.38, 2.33], [0.94, 10.06, 3.74], [6.36, 3.23, 2.59], [10.16, 7.12, 5.53], [0.08, 7.27, 9.27], [8.64, 5.89, 0.04], [2.67, 5.28, 8.54], [5.33, 3.98, 10.54], [8.12, 2.64, 10.01], [3.07, 3.63, 2.06], [8.07, 5.19, 7.99]], "O": [[0.84, 10.16, 5.94], [0.0, 8.16, 7.32], [2.2, 4.42, 6.86], [3.08, 9.71, 7.48], [0.45, 8.96, 10.2], [6.38, 9.56, 6.99], [10.6, 0.55, 3.36], [4.4, 2.7, 3.32], [6.74, 4.42, 6.74], [6.66, 2.67, 0.56], [9.03, 6.85, 9.12], [9.77, 10.39, 0.87], [3.49, 3.75, 9.6], [10.63, 6.38, 0.15], [4.48, 5.64, 7.88], [7.87, 5.21, 1.74], [8.04, 10.11, 3.56], [3.06, 1.36, 8.49], [8.15, 7.82, 0.61], [3.69, 1.06, 5.92], [1.52, 9.27, 2.04], [4.1, 2.37, 0.54], [1.04, 6.61, 5.41], [0.27, 0.21, 8.26], [4.01, 10.9, 2.05], [1.6, 0.22, 10.94], [10.8, 4.48, 2.06], [4.82, 5.98, 10.52], [8.76, 0.2, 6.22], [7.19, 10.86, 0.84], [8.73, 3.25, 8.18], [6.19, 1.09, 5.5], [3.13, 6.43, 3.26], [4.36, 10.8, 10.57], [2.14, 7.24, 8.37], [5.21, 9.96, 4.36], [8.8, 8.6, 6.23], [2.28, 5.28, 0.97], [5.13, 7.85, 2.23], [1.59, 2.74, 1.11], [9.61, 5.58, 6.78], [10.74, 8.57, 4.12], [2.57, 9.04, 4.57], [0.77, 2.76, 9.79], [2.18, 0.75, 3.76], [4.95, 4.57, 1.57], [7.23, 4.83, 9.93], [6.1, 2.43, 9.19], [6.17, 1.15, 2.78], [0.75, 5.29, 9.33], [9.25, 9.64, 8.95], [3.66, 7.12, 5.88], [8.52, 2.37, 2.48], [6.66, 9.19, 9.56], [7.28, 4.05, 4.08], [9.43, 6.22, 3.91], [4.44, 4.63, 5.21], [9.09, 0.96, 10.09], [6.76, 6.81, 7.69], [6.07, 7.34, 4.81], [0.91, 1.84, 6.01], [3.25, 8.09, 0.09], [10.13, 3.31, 4.69], [1.93, 3.84, 3.79], [9.51, 3.96, 10.78]], "Sr": [[11.06, 3.49, 7.51], [8.08, 2.56, 5.85], [4.61, 3.01, 7.03], [7.57, 7.6, 2.95], [0.58, 6.92, 2.38], [5.25, 0.11, 8.34], [4.51, 7.95, 9.07]], "Zr": [[4.01, 6.55, 1.18], [2.14, 0.45, 6.96], [0.65, 2.18, 4.11], [10.17, 10.18, 7.01]]}}, "density": {"method": "The volume that VASP's r²SCAN+rVV10 gave after the learned potential's quench.", "known_error": "It was 4% from the measured density (root mean square) in 45 oxide glasses and dense films.", "g_per_cm3": 7.91}, "thermal_conductivity": {"method": "Calculated by the harmonic theory of Allen and Feldman, in r²SCAN+rVV10 without spin, by our plane-wave PAW DFT code. That relaxed the cell's atoms again at its volume, to 0.003 eV/Å, and found its force constants by perturbation theory, at 500 eV and Γ. They were interpolated to 4×4×4 wavevectors, with the long-ranged forces of the Born charges. A mode's diffusivity sums its couplings to the others by the heat flux, and we gave that sum's delta function a Gaussian's standard deviation of 1 meV, which is four spacings of the lower half of the modes. The modes have Bose–Einstein statistics, and the structure is frozen at every temperature. Anharmonicity, the long free paths of sound waves, any electrons' heat and a film's interfaces are left out.", "known_error": "It usually reads low, and it failed its check on films. For about 55 bulk oxide glasses at room temperature, it gave a median 0.8 of the measured value, and 0.65 to 1.1 for eight in ten. About a quarter of those were measured as diffusivities, which we multiplied by our own heat capacities. For 19 oxide and nitride films the median was 0.8 too, but that range was 0.5 to 1.6, and it predicted the changes between one laboratory's films no better than assuming none. In–Zn and In–Ga–Zn oxides read 0.45 to 0.75, and no oxide of Hf or Zr could be checked. Other temperatures are nearly unchecked, and the cold values can be much lower still, as Si₃N₄'s was at 100 K.", "at_300_k_w_per_m_k": 0.782, "along_x_y_and_z_at_300_k_w_per_m_k": [0.811, 0.774, 0.76], "by_temperature_w_per_m_k": {"100 K": 0.416, "150 K": 0.557, "200 K": 0.659, "250 K": 0.731, "300 K": 0.782, "400 K": 0.844, "500 K": 0.879, "600 K": 0.899}}, "dielectric_response": {"method": "Perturbation theory in r²SCAN+rVV10 by our DFT code, on a shifted 2×2×2 mesh, with the ions' part from the harmonic modes at Γ. One soft mode can dominate that part in a cell.", "known_error": "These weren't themselves checked against measurements. In 356 oxide cells both constants were a median 2% above those of a method in VASP, whose static constant erred by about 25% against measured oxides. That one was 1.6 to 1.8 times too high for five of nine films with much La or Zr, and only 0.4 to 0.6 of the four highest measured constants, those of Nb₂O₅, SrTa₂O₆, LaLuO₃ and a bismuth borate.", "electronic_dielectric_constant": 4.06, "static_dielectric_constant": 18.1, "mean_born_charges_e": {"Hf": 4.86, "O": -2.46, "Sr": 2.64, "Zr": 4.94}}, "run_times": ["r²SCAN+rVV10 relaxation, perturbation theory with a field and Allen–Feldman sums in our DFT code (101 atoms): 877 s on 16 vCPUs (AMD EPYC)."]}